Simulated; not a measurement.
{"formula": "La2GaGe3", "space_group": "Pmm2", "property": "orbital make-up of the electronic states", "method": {"name": "r²SCAN, with Löwdin's projections of the states", "program": "our DFT code", "known_error": "In our tests on 61 crystals, our DFT code and VASP agreed within 0.05 eV on a centre and 1 point on a share nine times in ten, but another choice of orbitals often changes a share by 10 to 60% of itself, and typically moves a centre by 0.1 eV, or by 0.3 for an early metal's d and 0.7 for a metal's p."}, "notes": ["Our DFT code projects the states on free atoms' orbitals, made orthogonal by Löwdin's method, and our own script averages over energy, so counts and shares are approximate.", "A shell's centre is the mean energy of the middle 80% of its filled states, over all its element's atoms, and its marks are the means around their 10% and 90% points. Its count includes its share of the bonds, so a formally empty shell has one too.", "Energies are from the Fermi level, and states are counted down to −12 eV, or −17 for La 5d, Ga 4s, Ga 4p, Ge 4s and Ge 4p. A shell may have gaps between its marks, so its centre is a mean and needn't be a level. Weight in a distant band can pull a mark far out, and the centre too.", "Densities of states are of both spins, and are converged to about 5%, except beside narrow peaks and in dips. Those at the Fermi level are averaged over about 0.1 eV, so beside a steep edge they take in its tail.", "The rest of the states lies in shells that aren't named, such as most elements' outer s, or in no orbital, as between the atoms. Most metals' empty p shells aren't projected on, so their neighbours' counts and shares take in part of that weight.", "The d shell of La is wide enough to take in part of the neighbours' states, so its weight in the filled states and at the Fermi level can be too high.", "The f shell of La is empty in the free atom, so its count is mixed in from other states, and its weight in the filled states and at the Fermi level depends much on the projection."], "values": {"filled_shells": {"La 5d": {"electrons_per_atom": 2.1, "centre_eV": -2.38, "lower_mark_eV": -8.1, "upper_mark_eV": -0.5}, "La 4f": {"electrons_per_atom": 0.2, "centre_eV": -1.57, "lower_mark_eV": -5.6, "upper_mark_eV": -0.1}, "Ga 4s": {"electrons_per_atom": 1.0, "centre_eV": -7.18, "lower_mark_eV": -10.3, "upper_mark_eV": -2.6}, "Ga 4p": {"electrons_per_atom": 2.1, "centre_eV": -3.4, "lower_mark_eV": -9.1, "upper_mark_eV": -0.9}, "Ge 4s": {"electrons_per_atom": 1.3, "centre_eV": -8.89, "lower_mark_eV": -11.1, "upper_mark_eV": -2.9}, "Ge 4p": {"electrons_per_atom": 2.7, "centre_eV": -3.33, "lower_mark_eV": -7.6, "upper_mark_eV": -1.2}}, "states_at_the_fermi_level_per_eV_per_atom": 0.51, "mean_states_per_eV_per_atom_in_ranges_from_the_fermi_level": {"−1.5 to 0 eV": 0.44, "−0.3 to 0 eV": 0.44, "0 to 0.3 eV": 0.62, "0 to 1.5 eV": 0.64}, "shares_at_the_fermi_level_percent": {"La 5d": 33, "Ge 4p": 30, "Ge 4s": 12, "La 4f": 11, "Ga 4p": 8, "Ga 4s": 3, "the rest": 5}, "states_at_the_fermi_level_per_eV_per_atom_of_its_element": {"La 5d": 0.5, "La 4f": 0.16, "Ga 4s": 0.076, "Ga 4p": 0.23, "Ge 4s": 0.12, "Ge 4p": 0.3}}, "structure": {"cell": {"a": 4.344, "b": 4.279, "c": 7.69}, "sites": [["La", "1a", 0, 0, 0], ["La", "1b", 0, 0.5, 0.4912], ["Ga", "1c", 0.5, 0, 0.6623], ["Ge", "1c", 0.5, 0, 0.3381], ["Ge", "1d", 0.5, 0.5, 0.163], ["Ge", "1d", 0.5, 0.5, 0.8255]], "relaxed_in": "r²SCAN", "starting_structure": "a calculated one from the Alexandria database"}, "ground_state": {"method": "r²SCAN", "program": "our DFT code", "energy_above_hull_meV_per_atom": 56, "magnetic_order": "none"}, "notes_on_the_results": {"notes": ["Within 1.5 eV of the Fermi level the density of states, per eV and atom and averaged over about 0.1 eV, is highest (0.98) at the upper end of that range. Within 1.5 eV of the Fermi level it is lowest (0.27) at −0.40 eV."]}, "run_times": {"this_property": ["Our DFT code, r²SCAN single point with density of states (6 atoms, 320 k-points, 2,025-point k-mesh for the density of states): 27 s on 16 vCPUs (AMD EPYC)."]}}